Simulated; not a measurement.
{"formula": "ZnSnP2O7", "space_group": "P-1", "property": "orbital make-up of the electronic states", "method": {"name": "r²SCAN, with Löwdin's projections of the states", "program": "our DFT code", "known_error": "In our tests on 61 crystals, our DFT code and VASP agreed within 0.05 eV on a centre and 1 point on a share nine times in ten, but another choice of orbitals often changes a share by 10 to 60% of itself, and typically moves a centre by 0.1 eV, or by 0.3 for an early metal's d and 0.7 for a metal's p."}, "notes": ["Our DFT code projects the states on free atoms' orbitals, made orthogonal by Löwdin's method, and our own script averages over energy, so counts and shares are approximate.", "A shell's centre is the mean energy of the middle 80% of its filled states, over all its element's atoms, and its marks are the means around their 10% and 90% points. Its count includes its share of the bonds, so a formally empty shell has one too.", "What a shell has below the lowest energy that is counted, as in the 2s bands of N, O and F, is left out, so its count can be short.", "In our tests against measurement (in arXiv:1505.05245 and arXiv:2007.11150), r²SCAN put the d states of Zn and Cd 1.6 to 3.2 eV too high.", "Energies are from the valence-band top, and states are counted down to −12 eV, or −17 for Zn 3d and Sn 5s. A shell may have gaps between its marks, so its centre is a mean and needn't be a level. Weight in a distant band can pull a mark far out, and the centre too.", "The shares of the highest filled and the lowest empty state are means over any states that are degenerate with them. Those within 0.3 eV can differ, since a flatter band nearby can outweigh that state.", "The rest of the states lies in shells that aren't named, such as most elements' outer s, or in no orbital, as between the atoms. Most metals' empty p shells aren't projected on, so their neighbours' counts and shares take in part of that weight.", "These states are calculated without spin–orbit coupling, which would split Sn 5p.", "The remaining notes are on the crystal's structure and ground state.", "The gap in r²SCAN is typically 20 to 30% too narrow, by our tests."], "caution": "The crystal's structure or ground state is in some doubt; see the notes after the results.", "structure": {"cell": {"a": 6.36, "b": 7.093, "c": 7.469, "alpha": 86.88, "beta": 73.12, "gamma": 77.52}, "sites": [["Zn", "2i", 0.0649, 0.2923, 0.4325], ["Sn", "2i", 0.2096, 0.82, 0.9048], ["P", "2i", 0.2242, 0.3762, 0.7829], ["P", "2i", 0.3332, 0.8852, 0.3193], ["O", "2i", 0.0906, 0.2965, 0.9604], ["O", "2i", 0.0845, 0.4422, 0.6424], ["O", "2i", 0.1859, 0.8332, 0.5058], ["O", "2i", 0.3036, 0.7869, 0.1558], ["O", "2i", 0.317, 0.1031, 0.2965], ["O", "2i", 0.3423, 0.5307, 0.8125], ["O", "2i", 0.4123, 0.1993, 0.6741]], "relaxed_in": "r²SCAN", "starting_structure": "a calculated one from the Alexandria database"}, "values": {"filled_shells": {"Zn 3d": {"electrons_per_atom": 9.9, "centre_eV": -5.43, "lower_mark_eV": -7.0, "upper_mark_eV": -3.5}, "Sn 5s": {"electrons_per_atom": 1.7, "centre_eV": -3.48, "lower_mark_eV": -8.9, "upper_mark_eV": -0.2}, "Sn 5p": {"electrons_per_atom": 1.1, "centre_eV": -4.02, "lower_mark_eV": -7.8, "upper_mark_eV": -0.4}, "P 3p": {"electrons_per_atom": 1.1, "centre_eV": -6.5, "lower_mark_eV": -9.9, "upper_mark_eV": -3.4}, "O 2p": {"electrons_per_atom": 5.1, "centre_eV": -4.19, "lower_mark_eV": -8.2, "upper_mark_eV": -1.8}}, "shares_within_0.3_eV_of_the_valence_band_top_percent": {"Sn 5s": 46, "O 2p": 34, "Sn 5p": 14, "P 3p": 1, "the rest": 4}, "shares_within_0.3_eV_of_the_conduction_band_bottom_percent": {"Sn 5p": 61, "O 2p": 8, "Sn 5s": 3, "P 3p": 2, "the rest": 25}, "shares_of_the_highest_filled_state_percent": {"Sn 5s": 46, "O 2p": 37, "Sn 5p": 13, "P 3p": 1, "the rest": 3}, "shares_of_the_lowest_empty_state_percent": {"Sn 5p": 52, "O 2p": 8, "P 3p": 2, "Sn 5s": 1, "the rest": 37}}, "ground_state": {"method": "r²SCAN", "program": "our DFT code", "energy_above_hull_meV_per_atom": 52, "magnetic_order": "none"}, "notes_on_the_results": {"notes": ["The remaining notes are on the crystal's structure and ground state.", "Another structure of this formula, one from the Materials Project in space group P2_1/c, lies 20 meV per atom below the crystal."]}, "run_times": {"this_property": ["Our DFT code, r²SCAN single point with density of states (22 atoms, 80 k-points, 640-point k-mesh for the density of states): 65 s on 16 vCPUs (AMD EPYC)."]}}